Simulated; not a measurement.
{"formula": "Mn3Sn", "space_group": "P6_3/mmc", "property": "relaxed structure and formation energy", "method": {"name": "r²SCAN", "program": "dft", "known_error": "On magnetic metals in our tests, it missed measured formation enthalpies by 0.08 eV per atom and volumes by 2% on average."}, "notes": ["The values with spin–orbit coupling rest on a further run, with no atom moved and the spins started along c. All the others leave it out.", "The hull is built from a list of measured and predicted phases of these elements, in the same method. Most of those were relaxed by a learned potential and then loosely by DFT, which in a few left the potential's cell as it was.", "In our tests the cohesive energies of 22 transition metals missed by 0.4 eV per atom on average, and a compound carries its elements' errors in proportion.", "The states at the Fermi level are averaged over about 0.1 eV.", "A real form can lie above another if it is made at high pressure or temperature. DFT can also misrank two forms, as r²SCAN puts rutile above anatase, and hcp Co above bcc.", "r²SCAN puts grey tin, the reference for Sn, about 0.1 eV per atom too far below white tin, the metal (against the real difference in Mehl et al., arXiv:2010.07168). So a metal's formation energy can be about 0.1 eV too high for each Sn atom, as our fit to measured intermetallics also finds, with a wide scatter. That changes its energy above the hull only where elemental Sn is a competing phase.", "r²SCAN can give a metal moments that are too large, or that the real one lacks, and can choose the wrong order.", "r²SCAN's large moments on Mn made several metals' volumes over 5% too large in our tests."], "caution": "Some of these results are doubtful; see the notes after them.", "structure": {"cell": {"a": 5.743, "c": 4.621}, "sites": [["Mn", "6h", 0.8381, 0.6762, 0.25], ["Sn", "2c", "1/3", "2/3", 0.25]], "relaxed_in": "r²SCAN", "before_relaxation": {"source": "a measured one from the Crystallography Open Database", "space_group": "P6_3/mmc", "cell": {"a": 5.67, "c": 4.53}, "sites": [["Mn", "6h", 0.833, 0.666, 0.25], ["Sn", "2c", "1/3", "2/3", 0.25]]}}, "values": {"formation_energy_eV_per_atom": -0.039, "energy_above_hull_meV_per_atom": 17, "cohesive_energy_eV_per_atom": 3.28, "band_gap_eV": 0.0, "states_at_fermi_level_per_eV_per_atom": 0.73, "unenhanced_sommerfeld_coefficient_mJ_per_K2_per_mol_of_atoms": 1.71, "density_g_per_cm3": 7.13, "volume_Å3_per_atom": 16.5, "magnetic_order": "antiferromagnetic", "kind_of_order_is_decided_in_this_method": true, "net_moment_μB_per_formula_unit": 0.0, "formation_energy_with_spin_orbit_eV_per_atom": -0.038, "band_gap_with_spin_orbit_eV": 0.0, "states_at_fermi_level_with_spin_orbit_per_eV_per_atom": 0.72, "dimensions_of_bonding": 3, "is_polar": false, "nearest_neighbours_Å": {"Mn–Mn": 2.79, "Mn–Sn": 2.87}, "neighbours": {"Mn": "8 Mn (2 at 2.79, 4 at 2.82 and 2 at 2.95 Å) and 4 Sn at 2.87 Å [anticuboctahedron]", "Sn": "12 Mn at 2.87 Å [anticuboctahedron]"}, "lowest_mixture_of_other_formulas": [{"formula": "Mn3Sn2", "space_group": "Pnma", "share_of_atoms": 0.625, "formation_energy_eV_per_atom": -0.062, "structure_is_from": "the Materials Project"}, {"formula": "Mn", "share_of_atoms": 0.375}], "energy_above_that_mixture_meV_per_atom": 0}, "measured": ["Measured at an unlisted temperature: a = 5.670 Å and c = 4.530 Å (Transactions of the Metallurgical Society of AIME 242, 1661, 1968; COD 1522909). The relaxed volume is 4.7% larger. In the measured cell, the relaxed fractional coordinates put every atom within 0.05 Å of its measured place.", "The measured magnetic order is antiferromagnetic, in a conical pattern modulated in amplitude, at 5 K, by neutron diffraction, on a single crystal and a powder (Yang et al., arXiv:2609.09699, 2026).", "The measured ordered moment of its Mn atoms is 3 μB, by neutron diffraction (quoted by Li et al., arXiv:2109.11122, 2021).", "The measured Néel temperature is 430 K, by neutron powder diffraction, on a polycrystal (Song et al., Physical Review B, 2020).", "The measured top of the magnon band is about 100 meV, at 5 K, by inelastic neutron scattering, on a single crystal (Park et al., arXiv:1811.07549, 2018).", "The measured bulk modulus is 64.5 GPa, at 300 K, by resonant ultrasound spectroscopy, on a single crystal (Theuss et al., arXiv:2203.06650, 2022).", "The measured resistivity is 236.6 μΩ cm, along c, at 300 K, on a single crystal (Li et al., arXiv:1802.00277, 2018).", "The measured resistivity is 230.1 μΩ cm, in the basal plane, at 300 K, on a single crystal (Li et al., arXiv:1802.00277, 2018).", "The measured elastic constants are C₁₃ = 18.1 ± 1.4 GPa, C₃₃ = 165.3 GPa, C₄₄ = 52 GPa and C₆₆ = 50.8 GPa, at 300 K, by resonant ultrasound spectroscopy, on a single crystal (Theuss et al., arXiv:2203.06650, 2022). In a magnet, the spins and their domains can soften a measured modulus.", "A real order can be non-collinear, or repeat over a longer distance than any of the few arrangements that are calculated.", "An ordered moment that is measured by neutrons includes the orbital part, and in an antiferromagnet is lowered by zero-point fluctuations of the spins, while a calculated one is the spin within a sphere.", "Measured: Sommerfeld coefficient 8.12 mJ/(K²·mol of atoms) (single crystal, fit over 2-15 K, low-temperature specific heat).", "Measured: band gap 0 eV (a metal, no gap).", "Measured: volume 15.77 Å³/atom (diffraction)."], "notes_on_the_results": {"notes": ["DFT reaches this structure both by itself and after a learned potential has taken the relaxation's first steps. No distortion of lower symmetry was looked for, except any that an order of spins or orbitals brings, so the crystal may be unstable against one.", "The formation energy is relative to antiferromagnetic δ-Mn (lower in r²SCAN than its usual form) and grey Sn.", "The crystal lies 17 meV per atom above another structure of this formula, one built by analogy with a form of Ni₃Sn, in space group Pm-3m. That structure has a formation energy of −0.056 eV per atom and 16.9 Å³ per atom, and is listed with 4 atoms in its primitive cell. On its own mesh of k-points, that structure's gap is zero in r²SCAN (a full calculation may find another magnetic order).", "The relaxed crystal is itself among the listed phases, one from the Materials Project, and the Materials Project or the COD lists a sample in its space group.", "A non-collinear magnetic order, of which none was calculated, is likely to be lower.", "In its magnetic order, a distortion strains the crystal by up to 0.4% and shifts atoms by up to 0.04 Å, which is averaged out in the structure that is given."]}, "run_times": {"relaxation_and_ground_state": ["r²SCAN single point, 12 runs (8 atoms, spin-polarised): from 26 s (441 k-points, light settings) to 3.3 min (150 k-points) on 4 vCPUs, summing to 13 min.", "r²SCAN single point, 11 runs (spin-polarised): from 14 s (16 atoms, 245 k-points, light settings) to 2.1 min (16 atoms, 550 k-points) on 16 vCPUs, summing to 8.2 min.", "r²SCAN relaxation, 5 runs (spin-polarised): from 29 s (8 atoms, 392 k-points, 4 steps) to 2.8 min (16 atoms, 150 k-points, 6 steps) on 16 vCPUs, summing to 7.0 min.", "r²SCAN relaxation (8 atoms, 150 k-points, spin-polarised, 4 steps): 1.7 min on 4 vCPUs (Intel Xeon).", "r²SCAN single point with band energies (16 atoms, 550 k-points, bands at 174 k-points, spin-polarised): 7.7 min on 16 vCPUs (Intel Xeon).", "r²SCAN single point with density of states (16 atoms, 105 k-points, 840-point k-mesh for the density of states, spin-polarised): 1.8 min on 16 vCPUs (AMD EPYC).", "r²SCAN+SOC single point with density of states (16 atoms, 105 k-points, 840-point k-mesh for the density of states): 28 min on 16 vCPUs (Intel Xeon).", "Together these used 15 vCPU-hours."]}}